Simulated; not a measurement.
{"series": "Exchange of hydroxide, oxide or water for Cl⁻, and a proton, to give Mo(V) with 2 × chloride, at a net charge of q", "what_changes": "the net charge q, by protons", "about": "These values are gathered from the members' own records, and the series may have further members that aren't given here. A pair of members is compared in the methods that have both. The methods disagree on it if two put it in opposite orders, each by more than any stated margin, and it's otherwise too close to tell if one is within that margin. Signs are counted likewise. A percentage is null where the mean size is within the margin. Agreement between methods doesn't show that they're right.", "quantities": [{"quantity": "log₁₀ K of exchange, with 12 outer waters", "methods_and_checks": ["Single points in def2-TZVPD and SMD water, with any CCSD(T) in a local approximation (DLPNO) and near its basis limit, on B3LYP-D4's structures and vibrations of the lowest forms that a learned potential proposed, at 25 °C. Any CCSD(T) has ωB97M-V's outer waters. All methods share their arrangements, which scatter by about 6 kJ/mol a solute, so small differences between members may be chance. We found too few measured constants of this sort to check it. As a rough guide, this is the check of our binding constants. Against 553 binding constants that were measured, or follow from measured constants, ωB97M-V's values with 12 outer waters were 2.5 powers of ten off on average (50% of their mean size), with a mean error of +1.8."], "members": [{"member": "q = 0", "note": "[MoOCl(OH)₂(H₂O)₂] + Cl⁻ + H⁺ ⇌ [MoOCl₂(OH)(H₂O)₂] + H₂O.", "ωB97M-V": -0.5, "PBE0-D3(BJ)": -0.5, "r²SCAN-D4": -2.0}, {"member": "q = −1", "note": "[MoOCl(OH)₃(H₂O)]⁻ + Cl⁻ + H⁺ ⇌ [MoOCl₂(OH)₂(H₂O)]⁻ + H₂O.", "ωB97M-V": -0.7, "PBE0-D3(BJ)": -1.5, "r²SCAN-D4": -2.6}], "agreement": {"margin": 0.5, "all methods": {"on_each_member's_sign": {"agree": 1, "disagree": 0, "too_close_to_tell": 1}, "on_each_pair's_order": {"agree": 0, "disagree": 0, "too_close_to_tell": 1}}, "PBE0-D3(BJ) against ωB97M-V": {"on_each_member's_sign": {"agree": 1, "disagree": 0, "too_close_to_tell": 1}, "on_each_pair's_order": {"agree": 0, "disagree": 0, "too_close_to_tell": 1}, "mean_difference": -0.4, "mean_absolute_difference_as_percent_of_the_mean_size": 66.7, "mean_absolute_difference_in_changes_between_members_as_percent_of_their_mean_size": null}, "r²SCAN-D4 against ωB97M-V": {"on_each_member's_sign": {"agree": 1, "disagree": 0, "too_close_to_tell": 1}, "on_each_pair's_order": {"agree": 0, "disagree": 0, "too_close_to_tell": 1}, "mean_difference": -1.7, "mean_absolute_difference_as_percent_of_the_mean_size": 283.3, "mean_absolute_difference_in_changes_between_members_as_percent_of_their_mean_size": null}}}, {"quantity": "log₁₀ K of exchange, with no outer waters", "methods_and_checks": ["Single points in def2-TZVPD and SMD water, with any CCSD(T) in a local approximation (DLPNO) and near its basis limit, on B3LYP-D4's structures and vibrations of the lowest forms that a learned potential proposed, at 25 °C. Each species' form was chosen by ωB97M-V, allowing for outer waters, and so needn't be its lowest without them, or in another method. We found too few measured constants of this sort to check it. As a rough guide, this is the check of our binding constants. Against 553 binding constants that were measured, or follow from measured constants, ωB97M-V's values with no outer waters were 9.3 powers of ten off on average (185% of their mean size), with a mean error of +9.3."], "members": [{"member": "q = 0", "note": "[MoOCl(OH)₂(H₂O)₂] + Cl⁻ + H⁺ ⇌ [MoOCl₂(OH)(H₂O)₂] + H₂O.", "ωB97M-V": 4.7, "PBE0-D3(BJ)": 7.9, "r²SCAN-D4": 6.3, "LC-ωPBE-D3(BJ)": 7.9}, {"member": "q = −1", "note": "[MoOCl(OH)₃(H₂O)]⁻ + Cl⁻ + H⁺ ⇌ [MoOCl₂(OH)₂(H₂O)]⁻ + H₂O.", "ωB97M-V": 7.6, "PBE0-D3(BJ)": 10.9, "r²SCAN-D4": 9.6, "LC-ωPBE-D3(BJ)": 10.8}], "agreement": {"margin": 0.5, "all methods": {"on_each_member's_sign": {"agree": 2, "disagree": 0}, "on_each_pair's_order": {"agree": 1, "disagree": 0}}, "PBE0-D3(BJ) against ωB97M-V": {"on_each_member's_sign": {"agree": 2, "disagree": 0}, "on_each_pair's_order": {"agree": 1, "disagree": 0}, "mean_difference": 3.25, "mean_absolute_difference_as_percent_of_the_mean_size": 52.8, "mean_absolute_difference_in_changes_between_members_as_percent_of_their_mean_size": 3.4}, "r²SCAN-D4 against ωB97M-V": {"on_each_member's_sign": {"agree": 2, "disagree": 0}, "on_each_pair's_order": {"agree": 1, "disagree": 0}, "mean_difference": 1.8, "mean_absolute_difference_as_percent_of_the_mean_size": 29.3, "mean_absolute_difference_in_changes_between_members_as_percent_of_their_mean_size": 13.8}, "LC-ωPBE-D3(BJ) against ωB97M-V": {"on_each_member's_sign": {"agree": 2, "disagree": 0}, "on_each_pair's_order": {"agree": 1, "disagree": 0}, "mean_difference": 3.2, "mean_absolute_difference_as_percent_of_the_mean_size": 52.0, "mean_absolute_difference_in_changes_between_members_as_percent_of_their_mean_size": 0.0}}}, {"quantity": "the product's shortest bond from the centre to that ligand, in Å", "methods_and_checks": ["B3LYP-D4 in C-PCM water, with no outer waters. Each species' form was chosen by ωB97M-V, allowing for outer waters, and so needn't be its lowest without them, or in another method."], "members": [{"member": "q = 0", "note": "In [MoOCl₂(OH)(H₂O)₂].", "B3LYP-D4": 2.358}, {"member": "q = −1", "note": "In [MoOCl₂(OH)₂(H₂O)]⁻.", "B3LYP-D4": 2.451}]}]}